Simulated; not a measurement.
{"formula": "TiV2", "space_group": "P6_3/mmc", "property": "plasma frequency and Fermi velocity", "method": {"name": "r²SCAN", "program": "The DFT code and BoltzTraP2 26.3.1", "known_error": "In our tests on 28 metals, its plasma frequencies missed the measured ones by 13% in the median and were mostly too high, most of all in the magnets Fe and FeSn, at 1.7 and 2.6 times the measured."}, "notes": ["BoltzTraP2 interpolated the bands from 1524 irreducible k-points. The sums over the Fermi surface are at 300 K, without spin–orbit coupling. The plasma frequency is Drude's, unscreened. All electrons are taken to have one mean free path λ, which isn't calculated. Correlations that make electrons heavier are left out.", "These are the figures of the magnetic order that is given, and can change much with that order.", "The remaining notes are on the crystal's structure and ground state.", "r²SCAN can give a metal moments that are too large, or that the real one lacks, and can choose the wrong order."], "caution": "The crystal's structure or ground state is in some doubt; see the notes after the results.", "values": {"plasma_frequency_eV": 2.59, "rms_fermi_velocity_1e5_m_per_s": 1.67, "resistivity_times_mean_free_path_1e-16_ohm_m2": 13.4, "lowest_plasma_frequency_eV": 2.11, "highest_plasma_frequency_eV": 2.8, "resistivity_times_mean_free_path_along_best_axis_1e-16_ohm_m2": 11.4, "resistivity_times_mean_free_path_along_worst_axis_1e-16_ohm_m2": 20.3, "spin_polarisation_of_current_percent": -39}, "structure": {"cell": {"a": 5.122, "c": 7.87}, "sites": [["Ti", "4f", "1/3", "2/3", 0.0638], ["V", "2a", 0, 0, 0], ["V", "6h", 0.8279, 0.6558, 0.25]], "relaxed_in": "r²SCAN", "starting_structure": "a calculated one from the Open Quantum Materials Database"}, "ground_state": {"method": "r²SCAN", "program": "dft", "energy_above_hull_meV_per_atom": 95, "magnetic_order": "ferromagnetic"}, "notes_on_the_results": {"notes": ["The plasma frequency is 2.80 eV in the ab plane and 2.11 along c, with a root mean square of 2.59.", "The resistivity times λ is 11.4 × 10⁻¹⁶ Ω m² in the ab plane and 20.3 along c, with a harmonic mean of 13.4.", "The mean plasma frequency is 1.44 eV for the majority spin and 2.16 eV for the minority spin, which add in squares. In these sums the two spins have 0.39 and 1.00 states per eV and atom, with root-mean-square velocities of 1.75 and 1.64 × 10⁵ m/s. With one relaxation time, the current's spin polarisation is 39%, in favour of the minority spin.", "The remaining notes are on the crystal's structure and ground state.", "The crystal lies 95 meV per atom above another structure of this formula, one from Alexandria in space group I4/mmm."]}, "run_times": {"this_property": ["r²SCAN single point with band energies, 11 runs (12 atoms, 700 k-points, spin-polarised): from 21 s (bands at 48 k-points) to 86 s (bands at 585 k-points) on 16 vCPUs, summing to 8.4 min.", "BoltzTraP2, band interpolation and Boltzmann transport, 5 runs (12 atoms, 27 bands): from 6 s (48 irreducible k-points) to 30 s (1,524 irreducible k-points) on 4 vCPUs (AMD EPYC), summing to 61 s.", "Together these used 2.3 vCPU-hours."]}}